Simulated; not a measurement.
{"formula": "C16H14IN3O2", "space_group": "P1", "property": "spin–orbit splittings at the band edges", "method": {"name": "r²SCAN with spin–orbit coupling", "program": "dft", "known_error": "In our tests on 11 semiconductors with no atom heavier than tellurium, r²SCAN's split-off energies were typically 5% under the measured ones (in Carrier and Wei, arXiv:cond-mat/0403409), while its gaps are usually too narrow, and its spin splittings have had only one test against measurement (Sakano et al., arXiv:1205.3005)."}, "notes": ["The bands, and so the gap, were made self-consistent with spin–orbit coupling, with no atom moved.", "Coordinates of k are in the reciprocal axes of the conventional cell.", "The remaining notes are on the crystal's structure and ground state.", "In a crystal of molecules, the gap in r²SCAN+rVV10 was typically 35 to 45% narrower than by G₀W₀ in our tests."], "structure": {"cell": {"a": 3.988, "b": 7.234, "c": 12.838, "alpha": 95.1, "beta": 87.85, "gamma": 91.78}, "sites": [["C", "1a", 0, 0, 0], ["C", "1a", -0.0087, 0.0491, 0.8167], ["C", "1a", 0.1702, 0.1725, 0.018], ["C", "1a", 0.1596, 0.2192, 0.8348], ["C", "1a", 0.2501, 0.28, 0.9357], ["C", "1a", 0.3646, 0.1573, 0.2011], ["C", "1a", 0.4045, 0.2969, 0.2805], ["C", "1a", 0.4291, 0.4437, 0.4596], ["C", "1a", 0.5071, 0.2935, 0.3878], ["C", "1a", 0.5176, 0.4458, 0.5629], ["C", "1a", 0.6762, 0.1435, 0.4229], ["C", "1a", 0.6844, 0.2987, 0.5976], ["C", "1a", 0.7294, 0.7377, 0.0695], ["C", "1a", 0.7634, 0.1475, 0.5273], ["C", "1a", 0.9174, 0.8478, 0.3828], ["C", "1a", 0.9139, 0.9389, 0.8981], ["H", "1a", 0.1648, 0.8929, 0.4109], ["H", "1a", 0.2226, 0.3043, 0.7714], ["H", "1a", 0.2919, 0.5557, 0.4325], ["H", "1a", 0.385, 0.411, 0.952], ["H", "1a", 0.4054, 0.0111, 0.1963], ["H", "1a", 0.4917, 0.7639, 0.0346], ["H", "1a", 0.6822, 0.6914, 0.1469], ["H", "1a", 0.7534, 0.3002, 0.6784], ["H", "1a", 0.774, 0.7821, 0.4446], ["H", "1a", 0.7807, 0.8074, 0.8823], ["H", "1a", 0.8664, 0.6309, 0.0213], ["H", "1a", 0.8966, 0.0337, 0.5543], ["H", "1a", 0.9464, 0.7494, 0.3142], ["H", "1a", 0.9144, 0.0004, 0.7386], ["O", "1a", 0.7432, 1.0009, 0.3504], ["O", "1a", 0.9281, 0.9053, 0.0843], ["N", "1a", 0.2202, 0.4279, 0.1482], ["N", "1a", 0.2502, 0.2432, 0.1206], ["N", "1a", 0.3118, 0.4591, 0.2439], ["I", "1a", 0.3746, 0.6712, 0.6682]], "relaxed_in": "r²SCAN+rVV10", "starting_structure": "a measured one from the Crystallography Open Database"}, "values": {"r²SCAN_gap_without_the_coupling_eV": 3.2, "r²SCAN_gap_with_the_coupling_eV": 3.18, "valence_top_at": "near k = (0.04, −0.13, 0.5)", "conduction_bottom_at": "zone-boundary point k = (0.5, −0.5, 0.5)", "valence_spin_splitting_meV": 30, "valence_spin_splitting_coefficient_α_eV_Å": 0.15, "conduction_spin_splitting_meV": 0, "conduction_spin_splitting_coefficient_α_eV_Å": "under 0.05"}, "ground_state": {"method": "r²SCAN+rVV10", "program": "dft", "energy_above_hull_meV_per_atom": 306, "magnetic_order": "none"}, "notes_on_the_results": {"notes": ["Without the coupling, neither edge is a threefold level that lies clear of the other bands, so no split-off energy is given.", "Spins at the valence edge: the band's two branches lie 30 meV apart. The edge lies 0.126 Å⁻¹ from the zone-boundary point k = (0, 0, 0.5), where time reversal makes them meet, and 8.7 meV higher than the band there. Near that point they part by 2αk, with a linear coefficient α of 0.15 eV Å roughly along [3 −1 0] and next to nothing across it. The spins keep mostly to one axis, roughly along [1 −3 −1]. Their component along it makes up 96% of their squared length, with each direction of k weighted by its splitting squared. Rashba's pattern makes up 29% of the spins' squared length, with the same weights.", "Spins at the conduction edge: the band's two branches lie within 1 meV of each other. Near the zone-boundary point k = (0.5, −0.5, 0.5) they have no splitting that is linear in k, or one with a coefficient under 0.05 eV Å. The fit gives about 0.008, which is too small to be resolved here.", "The remaining notes are on the crystal's structure and ground state.", "Its volume ends 6% smaller than in the measured structure from which it began. The calculation leaves out thermal and zero-point expansion."]}, "run_times": {"this_property": ["r²SCAN single point, 2 runs (36 atoms): 12 s (30 k-points) and 12 s (112 k-points) on 16 vCPUs.", "r²SCAN single point with band energies, 3 runs (36 atoms, 30 k-points): from 6 s (bands at 15 k-points) to 28 s (bands at 53 k-points) on 16 vCPUs, summing to 48 s.", "r²SCAN+SOC single point with band energies (36 atoms, 30 k-points, with a search for the band edges over many further k-points): 2.8 min on 16 vCPUs (Intel Xeon).", "Together these used 63 vCPU-minutes."]}}